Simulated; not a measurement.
{"formula": "BaSiO3", "space_group": "P2_12_12_1", "property": "Seebeck coefficient against doping and temperature", "of": {"carriers": "holes"}, "method": {"name": "Boltzmann equation at a constant relaxation time, on r²SCAN's bands with spin–orbit coupling", "program": "The DFT code and BoltzTraP2 26.3.1", "known_error": "In our only tests with gaps over 1 eV in r²SCAN, on three oxides and TiCoSb, whose gaps reach 2.2 eV, it fell short of all 14 measured coefficients, typically by a third. Our checks add no k-points between the lines that a note describes, so a value can occasionally be off by several times what they show, above all where many bands cross near an edge, as in a supercell."}, "notes": ["Each mass is that of one parabolic band with as many holes and the same conductivity or Seebeck coefficient.", "The values without an axis are for grains of all orientations side by side.", "While one sign of carrier conducts, the coefficient depends on how the relaxation time changes with energy, and not on its length. The second set of values has scattering in proportion to the density of states, which in doped crystals missed measurements by more, nearly always falling short, and sometimes had the wrong sign.", "Doping only moves the Fermi level in the static crystal's bands, which is crude at 10²¹ per cm³. Phonon drag and polarons are left out, and whether the crystal can be so doped or so heated isn't calculated.", "The remaining notes are on the crystal's structure and ground state.", "A real form can lie above another if it is made at high pressure or temperature. DFT can also misrank two forms, as r²SCAN puts rutile above anatase, and hcp Co above bcc.", "The gap in r²SCAN is typically 20 to 30% too narrow, by our tests."], "caution": "Some of these results are doubtful; see the notes after them.", "structure": {"cell": {"a": 4.589, "b": 5.617, "c": 12.473}, "sites": [["Ba", "4a", 0.2292, 0.1868, 0.1425], ["Si", "4a", 0.176, 0.8005, 0.9266], ["O", "4a", 0.177, 0.28, 0.5433], ["O", "4a", 0.2413, 0.0762, 0.9041], ["O", "4a", 0.2435, 0.6142, 0.8328]], "relaxed_in": "r²SCAN", "starting_structure": "a calculated one from the Materials Project"}, "values": {"net_doping_per_cm3": [1e+18, 1e+19, 1e+20, 1e+21], "seebeck_coefficient_microvolt_per_K": {"300 K": [760, 562, 365, 177], "600 K": [832, 633, 435, 238], "900 K": [862, 664, 466, 267]}, "seebeck_coefficient_with_scattering_by_density_of_states_microvolt_per_K": {"300 K": [703, 505, 309, 126], "600 K": [792, 594, 396, 204], "900 K": [846, 648, 450, 255]}, "seebeck_coefficient_by_axis_microvolt_per_K": {"a": {"300 K": [766, 567, 371, 188], "600 K": [839, 641, 443, 246], "900 K": [864, 666, 468, 268]}, "b": {"300 K": [750, 551, 353, 160], "600 K": [815, 617, 419, 222], "900 K": [854, 656, 458, 260]}, "c": {"300 K": [null, null, null, 190], "600 K": [846, 648, 450, 252], "900 K": [872, 674, 476, 277]}}, "conductivity_over_relaxation_time_1e18_per_ohm_m_s": {"300 K": [0.0042, 0.042, 0.42, 3.9], "600 K": [0.0031, 0.031, 0.31, 3.0], "900 K": [0.0025, 0.025, 0.24, 2.3]}, "conductivity_over_relaxation_time_by_axis_1e18_per_ohm_m_s": {"a": {"300 K": [0.0053, 0.053, 0.52, 5.0], "600 K": [0.0042, 0.042, 0.42, 4.1], "900 K": [0.0034, 0.034, 0.34, 3.3]}, "b": {"300 K": [0.0053, 0.053, 0.53, 4.9], "600 K": [0.0035, 0.035, 0.35, 3.2], "900 K": [0.0026, 0.026, 0.26, 2.4]}, "c": {"300 K": [null, null, null, 2.0], "600 K": [0.0017, 0.017, 0.17, 1.6], "900 K": [0.0014, 0.014, 0.14, 1.4]}}, "fermi_level_below_the_valence_band_top_eV": {"300 K": [-0.17, -0.11, -0.05, 0.03], "600 K": [-0.39, -0.27, -0.15, -0.03], "900 K": [-0.64, -0.46, -0.28, -0.09]}, "conductivity_mass_in_electron_masses": {"300 K": [6.7, 6.7, 6.8, 7.2], "600 K": [9.0, 9.0, 9.0, 9.4], "900 K": [11, 11, 12, 12]}, "seebeck_mass_in_electron_masses": {"300 K": [7.9, 7.9, 7.9, 7.9], "600 K": [6.9, 6.9, 6.8, 6.6], "900 K": [5.8, 5.8, 5.8, 5.6]}, "highest_power_factor_over_relaxation_time_1e10_W_per_m_K2_s": {"300 K": 12, "600 K": 17, "900 K": 17}, "doping_at_that_power_factor_per_cm3": {"300 K": 1e+21, "600 K": 1e+21, "900 K": 1e+21}, "seebeck_coefficient_at_that_power_factor_microvolt_per_K": {"300 K": 177, "600 K": 238, "900 K": 267}, "gap_of_these_bands_eV": 5.35}, "ground_state": {"method": "r²SCAN", "program": "dft", "energy_above_hull_meV_per_atom": 15, "magnetic_order": "none"}, "notes_on_the_results": {"notes": ["The holes are so heavy that they may hop rather than move in bands, which the calculation assumes.", "The bands have a gap of 5.35 eV, against a gap of 5.36 eV without spin–orbit coupling.", "The sums count the calculated bands' states within 1.2 eV of the band edges, with BoltzTraP2's limit on the Fermi function's argument (fd._FD_XMAX) set to 60. For the second set, our script finds the mean squared velocity at each energy in bins of 0.005 meV, on up to eight randomly shifted k-meshes.", "BoltzTraP2 interpolated the bands from 549 k-points that symmetry leaves distinct, and misses further points near the edges by about 2 meV. The crystal's lattice planes lie up to 12.5 Å apart, so each k-point near a band edge was put on a line of 16 across the zone, at right angles to those planes. As a check, the sums were repeated with lines of half as many, and with a Fourier series that is smoother from one line to the next, each time with other random shifts. That changes the given tables of Seebeck coefficients and conductivities by 5% or less, with a coefficient's size taken as at least 86 μV/K and at most 500. Any that it changes by over 5%, or doesn't give, is null, as is an axis's coefficient wherever its conductivity is. So is any mass or power factor that rests on one, or itself changes by over 10%, or whose best doping isn't settled.", "The highest power factor is sought among the dopings of 10¹⁷ to 10²¹ per cm³ that give the coefficient the carriers' own sign, and leave the Fermi level within 0.5 eV of the gap. At 300, 600 and 900 K it is still rising at one of those limits.", "The remaining notes are on the crystal's structure and ground state.", "The crystal lies 15 meV per atom above another structure of this formula, one from the Materials Project in space group C2/c."]}, "run_times": {"this_property": ["r²SCAN+SOC single point with band energies, 5 runs (20 atoms, 32 k-points): from 99 s (bands at 25 k-points) to 6.8 min (bands at 217 k-points) on 16 vCPUs, summing to 21 min.", "BoltzTraP2, band interpolation and Boltzmann transport, 3 runs (20 atoms, 36 bands): from 32 s (299 irreducible k-points) to 50 s (549 irreducible k-points) on 4 vCPUs (Intel Xeon), summing to 2.1 min.", "Together these used 5.8 vCPU-hours."]}}